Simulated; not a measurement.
{"formula": "CoRh6Ga", "space_group": "C2/m", "property": "electric field gradients and quadrupole couplings", "method": {"name": "r²SCAN", "program": "dft", "known_error": "In our tests on 74 crystals, none a known magnet or with a U, 83 quadrupole couplings lay typically 10% from the measured ones, but small ones can be far off, and in four salts with nearly degenerate d orbitals Fe's Mössbauer splittings were mostly 1.6 to 3 times too large."}, "notes": ["The gradients are for atoms at rest. Vzz is the tensor's principal value of largest size. A coupling is the size of eQVzz/h, for the isotope's tabulated quadrupole moment Q (Stone, IAEA, INDC(NDS)-0833, 2021). A site's number counts its element's sites in the structure's order.", "The gradients are those of the magnetic state, whose order, uneven filling of the orbitals or slight distortion can give a site a gradient or an asymmetry that the structure's symmetry forbids. Where it makes a site's atoms differ, the largest is given. An NQR line leaves out the hyperfine field of that order, which would split it.", "The remaining notes are on the crystal's structure and ground state.", "r²SCAN puts the magnetic metals Cr, Fe and Co too low in energy beside many of their compounds, so one that has been made can seem unstable, most of all where that element is among its competing phases.", "r²SCAN can give a metal moments that are too large, or that the real one lacks, and can choose the wrong order."], "caution": "Some of these results are doubtful; see the notes after them.", "structure": {"cell": {"a": 8.367, "b": 3.805, "c": 7.609, "beta": 117.11}, "sites": [["Co", "2a", 0, 0, 0], ["Rh", "4i", 0.2511, 0, 0.8766], ["Rh", "4i", 0.2492, 0, 0.3733], ["Rh", "4i", 0.5004, 0, 0.7536], ["Ga", "2c", 0, 0, 0.5]], "relaxed_in": "r²SCAN", "starting_structure": "a calculated one from the Alexandria database"}, "values": {"sites": {"Co": {"Vzz_1e21_V_per_m2": 3.52, "asymmetry": 0.06, "isotope": "59Co", "quadrupole_coupling_size_MHz": 35.8, "highest_NQR_line_MHz": 7.67}, "Rh1": {"Vzz_1e21_V_per_m2": 1.34, "asymmetry": 0.75}, "Rh2": {"Vzz_1e21_V_per_m2": 2.04, "asymmetry": 0.29}, "Rh3": {"Vzz_1e21_V_per_m2": -1.94, "asymmetry": 0.11}, "Ga": {"Vzz_1e21_V_per_m2": -0.69, "asymmetry": 0.54, "Vzz_axis": "at 35° to its shortest bond (to Rh)", "isotope": "69Ga", "quadrupole_coupling_size_MHz": 2.87, "highest_NQR_line_MHz": 1.5}}}, "ground_state": {"method": "r²SCAN", "program": "dft", "energy_above_hull_meV_per_atom": 32, "magnetic_order": "antiferromagnetic"}, "notes_on_the_results": {"notes": ["By Löwdin's projections, Ga's p orbital along the axis of Vzz holds 0.81 electrons, and the two across it 0.79 each on average. These counts move charge from anions to cations, so they compare only between sites with like neighbours, and to about 0.03 electron. In our tests an imbalance of under 0.2 electron followed the gradient poorly.", "At Co, Rh1, Rh2 and Rh3, a coarser mesh of k-points may change the gradient by up to a quarter, or by 0.04 × 10²¹ V/m² where it is small."]}, "run_times": {"this_property": ["r²SCAN single point with electric field gradients, 2 runs (16 atoms, spin-polarised): 61 s (432 k-points) and 2.5 min (960 k-points) on 16 vCPUs (AMD EPYC).", "r²SCAN single point (16 atoms, 480 k-points, spin-polarised): 91 s on 16 vCPUs (AMD EPYC).", "Together these used 81 vCPU-minutes."]}}